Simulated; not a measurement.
{"step": "PH3* → PH2* + H*", "face": "RuAl(110)", "about": "Part of a network of reactions for the thermal atomic layer deposition of RuAl on itself. The slab was cut from the crystal at rev-vdW-DF2's lattice (a = 2.993 Å), and is 6.3 Å thick, with its lowest 50% of atoms held and Al and Ru outermost. In rev-vdW-DF2 its surface energy is 42% above that of the lowest face that was tried, (100), at chemical potentials midway between those of the film's equilibria with its two neighbouring solids. In rev-vdW-DF2's tests of this slab with Cl, CO and an adatom, a finer k-mesh than the energies' moved an energy of adsorption by up to 0.007 eV (0.4%), a wider cell (where the site was the same) by 0.01 eV (0.6%), and more held layers by 0.05 eV (2.7%), where the percentages are of those energies' mean size. The clean slab has no moment in rev-vdW-DF2, but r²SCAN+rVV10 has a magnetic state that is 1 meV an atom lower, which isn't used.", "method": "Plane-wave PAW DFT in our DFT code. rev-vdW-DF2 made the structures and vibrations, from starts that learned potentials proposed, and r²SCAN+rVV10, optB88-vdW and RPBE are single points on those structures. optB88-vdW is close kin to rev-vdW-DF2, so their agreement shows little, and RPBE has no dispersion, so it binds large fragments too weakly. A star marks what is adsorbed. Each fragment is alone in its cell on a clean face, where a film that grows is crowded and rough. Energies are electronic, with no zero-point energy unless they say so. The slab is Al32Ru32, with its lowest 32 atoms held, in a cell of 1.01 nm² by 22.5 Å, with a dipole correction. Its k-mesh is 2×2 shifted for structures and 3×3 for energies, which are extrapolated from a Gaussian smearing of 0.2 eV. Each energy had a search for lower electronic states. rev-vdW-DF2's also tested for a magnet, and the other methods have spin only where it found one. Wavenumbers are with the slab held still, so by the reduced mass the stretch of a bond to one of its atoms is too low, by up to about half where that atom is much the lighter. Reactants and products are each at their lowest found, and apart, from runs that aren't among those timed here. Free molecules and solids were relaxed in rev-vdW-DF2 too, in cells and meshes of their own, and each method has one cutoff for them and the slab. Atoms count as bonded within 1.22 times the sum of their covalent radii plus 0.1 Å, and hollows of different stacking aren't told apart.", "search": "The learned potential PET-MAD began 18 scans and 40 guesses with the bonds half made, and refined the lowest, which it also tried at 24 other places. Another learned potential climbed from 32 copies of the lowest tops. DFT tried 2 of the lowest paths, and a lower one may exist. Moves between sites and conformers are taken to be faster than the step. One calculator jumped between all these structures, which is the likely cause of any warning on its trajectory's energy.", "known_errors": ["Against 15 barriers of small molecules on Ru, Rh, Ir and NiAl, derived from measurements (three are those of functionals that match molecular beams, one of them RPBE), the mean absolute error was 0.41 eV (46% of the mean size) in rev-vdW-DF2, 0.50 (55%) in r²SCAN+rVV10, 0.35 (39%) in optB88-vdW and 0.16 (18%) in RPBE. On average rev-vdW-DF2 put the 7 from the gas 0.56 eV (77%) too low, the 5 splittings on the surface 0.29 eV (31%) too low and the 3 recombinations 0.28 eV (22%) too high. In rev-vdW-DF2, 29 differences between them of over 0.2 eV (0.87 on average) were 58% off, and 86% had the right sign. So rev-vdW-DF2 missed our pass mark (0.2 eV and 25%, with differences under 50% off and 85% right in sign). RPBE met it. Trends between faces are barely tested. No measured case had a halogen, a precursor or a large ligand, or was on Mo or a silicide.", "A random 162 steps were searched again on PET-MAD alone, about three times as hard and from another seed. In rev-vdW-DF2 its top was over 0.1 eV lower (about 14% of a typical barrier) in 24, and that much higher in 11. Only 10 of the lower ones were converged saddles that lead to the products, and those were at most 0.5 eV lower.", "As a test of the program alone, VASP made r²SCAN+rVV10 single points on the same structures for 1099 steps of smaller fragments without spin. Its barriers differed from our DFT code's by a mean 0.004 eV (0.6% of their mean size), and by at most 0.03."], "outcome": "The top is a saddle that was converged on DFT's forces, with a negative curvature along its mode. DFT relaxations from its two sides gave the structures before and after it. Those could stop at 0.05 eV/Å, so either may be a shelf and no true minimum. The saddle's mode hardly changes the reacting P–H distance, so it's mainly another motion, such as a turn, a slide or an approach to the slab.", "top_above_the_reactants_eV": {"rev-vdW-DF2": 0.07, "r²SCAN+rVV10": 0.04, "optB88-vdW": 0.09, "RPBE": 0.11, "range": "0.07 eV, of values near zero (0.05 eV without RPBE)"}, "top_above_the_free_molecule_eV": {"rev-vdW-DF2": -1.66, "r²SCAN+rVV10": -1.87, "optB88-vdW": -1.59, "RPBE": -1.12, "range": "0.75 eV, 48% of their mean size (0.28 eV without RPBE)", "signs": "agree"}, "reaction_energy_eV": {"rev-vdW-DF2": -1.01, "r²SCAN+rVV10": -1.22, "optB88-vdW": -0.9, "RPBE": -0.89, "range": "0.33 eV, 33% of their mean size (0.32 eV without RPBE)", "signs": "agree"}, "rates": {"about": "By transition-state theory, at kT/h over the highest in free energy of the top and the two sides, with no tunnelling, diffusion or count of equivalent paths. Where two fragments meet, a constant is per site, and is to be multiplied by both coverages. The adsorbate's atoms vibrate harmonically on a rigid slab, with imaginary modes and those under 50 cm⁻¹ raised to that, which understates the entropy of what is loosely bound.", "°C": [200, 300, 400], "forward": {"rev-vdW-DF2_zero_point_change_to_the_top_eV": -0.02, "rev-vdW-DF2_prefactor_over_the_top_at_300_°C_per_s": "5.4e+11", "log10_rate_constant_per_s": {"rev-vdW-DF2": [11.2, 11.3, 11.4], "r²SCAN+rVV10": [11.5, 11.5, 11.6], "optB88-vdW": [11.0, 11.1, 11.2], "RPBE": [10.7, 10.9, 11.0], "range": [0.8, 0.6, 0.6], "range_without_RPBE": [0.5, 0.4, 0.4]}}, "backward": {"rev-vdW-DF2_zero_point_change_to_the_top_eV": 0.06, "rev-vdW-DF2_prefactor_over_the_top_at_300_°C_per_s": "1.2e+13", "log10_rate_constant_per_s": {"rev-vdW-DF2": [1.0, 3.1, 4.6], "r²SCAN+rVV10": [-0.9, 1.5, 3.3], "optB88-vdW": [2.0, 3.9, 5.3], "RPBE": [1.8, 3.8, 5.2], "range": [2.9, 2.4, 2.0], "range_without_RPBE": [2.9, 2.4, 2.0]}}, "from_the_gas": {"about": "Of an ideal gas that is trapped at every collision, and then either leaves or takes this step, on 15 sites a nm².", "collisions_per_site_and_s_at_10_Pa": [14000.0, 13000.0, 12000.0], "log10_chance_per_collision": {"rev-vdW-DF2": [0.0, 0.0, 0.0], "r²SCAN+rVV10": [0.0, 0.0, 0.0], "optB88-vdW": [0.0, 0.0, 0.0], "RPBE": [0.0, 0.0, 0.0], "range": [0.0, 0.0, 0.0], "range_without_RPBE": [0.0, 0.0, 0.0]}}}, "in_rev-vdW-DF2": {"apart": {"PH3*": "P to 1 Ru", "H*": "H to 2 Ru", "PH2*": "P to 2 Al and 2 Ru"}, "along_the_path": {"before": {"eV_against_the_top_on_the_structures_mesh": -0.06, "parting_P1–H4_Å": 1.43, "bonded": "P to 1 Ru"}, "top": {"eV_against_the_top_on_the_structures_mesh": 0.0, "parting_P1–H4_Å": 1.44, "bonded": "P to 1 Ru"}, "after": {"eV_against_the_top_on_the_structures_mesh": -1.15, "parting_P1–H4_Å": 3.1, "bonded": "P to 2 Al and 2 Ru; H to 2 Ru"}}, "at_the_top": {"bonds_to_the_slab_Å": {"P1–Ru(s)": [2.29]}, "own_bonds_Å": {"P1–H2": 1.43, "P1–H3": 1.43, "P1–H4": 1.44}, "bader_charge_e": 0.06, "bader_charges_e": {"P1": 1.43, "H2": -0.46, "H3": -0.46, "H4": -0.46}, "work_function_eV": {"clean": 4.91, "with_it": 4.49}, "d_band_centre_of_the_bonded_atoms_when_clean_eV": -0.83, "largest_move_of_a_slab_atom_Å": 0.12, "wavenumbers_cm-1": "77i 75 183 287 482 526 997 1055 1071 2173 2283 2283", "structure_Å": "P1 0.00 0.00 2.25; H2 1.05 -0.36 3.14; H3 -0.69 0.88 3.14; H4 -0.82 -1.15 2.53; Ru(s) 0.40 0.57 0.08"}}, "notes": ["No barrier was sought between the gas and its adsorbed state."], "run_times": ["a search for a fragment's poses with the learned potential PET-MAD (68 atoms): 168 s on 16 vCPUs (AMD EPYC).", "a search for a step's saddles with the learned potential PET-MAD (68 atoms): 703 s on 16 vCPUs (AMD EPYC).", "rev-vdW-DF2 search for a saddle and its ends in our DFT code, with the learned potential PET-MAD choosing the steps (68 atoms): 756 s on 16 vCPUs (Intel Xeon).", "rev-vdW-DF2 relaxation of a slab in our DFT code (64 atoms): 22 s on 16 vCPUs (AMD EPYC).", "rev-vdW-DF2 single point on a slab in our DFT code, with a search for lower electronic states, 3 runs (64 to 68 atoms): 40 to 566 s each on 16 vCPUs (AMD EPYC, Intel Xeon).", "r²SCAN+rVV10 single point on a slab in our DFT code, with a search for lower electronic states, 2 runs (64 to 68 atoms): 60 to 268 s each on 16 vCPUs (AMD EPYC, Intel Xeon).", "optB88-vdW single point on a slab in our DFT code, with a search for lower electronic states, 2 runs (64 to 68 atoms): 61 to 72 s each on 16 vCPUs (Intel Xeon).", "RPBE single point on a slab in our DFT code, with a search for lower electronic states, 2 runs (64 to 68 atoms): 22 to 28 s each on 16 vCPUs (AMD EPYC, Intel Xeon).", "searches for saddles and their ends with a learned potential, and not DFT (68 atoms): 9 s on one shared H100.", "rev-vdW-DF2 force constants of an adsorbate by finite differences in our DFT code (68 atoms): 295 s on 16 vCPUs (AMD EPYC)."]}